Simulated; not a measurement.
{"formula": "CsHgScBr6", "space_group": "P312", "property": "relaxed structure and formation energy", "method": {"name": "r²SCAN+rVV10", "program": "dft"}, "notes": ["A learned potential took the relaxation's first steps, and DFT finished it. No distortion of lower symmetry was looked for, except any that an order of spins or orbitals brings, so the crystal may be unstable against one.", "The values with spin–orbit coupling rest on a further run, with no atom moved. All the others leave it out.", "The hull is built from a list of measured and predicted phases of these elements, in the same method. Most of those were relaxed by a learned potential and then loosely by DFT, which in a few left the potential's cell as it was.", "In our tests the cohesive energies of 22 transition metals missed by 0.4 eV per atom on average, and a compound carries its elements' errors in proportion.", "Our list of phases has no other structure of this formula, so none was compared.", "The gap of a halide in r²SCAN+rVV10 is typically 25 to 35% too narrow, by our tests."], "values": {"formation_energy_eV_per_atom": -1.478, "energy_above_hull_meV_per_atom": 71, "cohesive_energy_eV_per_atom": 3.1, "band_gap_eV": 2.52, "gap_is_direct": true, "least_direct_gap_eV": 2.52, "density_g_per_cm3": 4.13, "volume_Å3_per_atom": 38.3, "magnetic_order": "none", "formation_energy_with_spin_orbit_eV_per_atom": -1.472, "band_gap_with_spin_orbit_eV": 2.43, "least_direct_gap_with_spin_orbit_eV": 2.43, "dimensions_of_bonding": 3, "is_polar": false, "nearest_neighbours_Å": {"Sc–Br": 2.66, "Hg–Br": 2.81, "Cs–Br": 3.56}, "neighbours": {"Cs": "6 Br at 3.56 Å [CsBr₆ octahedron, angles 78 to 104°]", "Hg": "6 Br at 2.81 Å [HgBr₆ octahedron, angles 81 to 96°]", "Sc": "6 Br at 2.66 Å [ScBr₆ octahedron, angles 87 to 97°]", "Br": "1 Sc at 2.66 Å, 1 Hg at 2.81 Å (Sc–Br–Hg 96°) and 1 Cs at 3.56 Å"}, "lowest_mixture_of_other_formulas": [{"formula": "Cs3Sc2Br9", "space_group": "P6_3/mmc", "share_of_atoms": 0.518, "formation_energy_eV_per_atom": -2.08, "structure_is_from": "the Materials Project"}, {"formula": "HgBr2", "space_group": "Cmc2_1", "share_of_atoms": 0.333, "formation_energy_eV_per_atom": -0.542, "structure_is_from": "the Materials Project"}, {"formula": "ScBr3", "space_group": "R-3", "share_of_atoms": 0.148, "formation_energy_eV_per_atom": -1.954, "structure_is_by_analogy": true}], "energy_above_that_mixture_meV_per_atom": 71}, "structure": {"cell": {"a": 7.048, "c": 8.013}, "sites": [["Cs", "1a", 0, 0, 0], ["Hg", "1d", "1/3", "2/3", 0.5], ["Sc", "1f", "2/3", "1/3", 0.5], ["Br", "6l", 0.377, 0.0168, 0.304]], "relaxed_in": "r²SCAN+rVV10", "before_relaxation": {"source": "a calculated one from the Alexandria database", "space_group": "P312", "cell": {"a": 7.247, "c": 8.064}, "sites": [["Cs", "1a", 0, 0, 0], ["Hg", "1d", "1/3", "2/3", 0.5], ["Sc", "1f", "2/3", "1/3", 0.5], ["Br", "6l", 0.3881, 0.0193, 0.303]]}}, "notes_on_the_results": {"notes": ["Through its 6 Br, Hg shares edges with 3 Sc. Through its 6 Br, Sc shares edges with 3 Hg. That count leaves out Cs.", "The formation energy is relative to bcc Cs, solid Hg, hcp Sc (ferromagnetic in r²SCAN+rVV10, unlike the real metal; the moments lower that metal by about 40 meV per Sc atom) and solid Br₂.", "No moments survive from a start with parallel spins.", "The band gap is direct, at Γ. The valence bands are as high at a point near k = (0, 0, 0.13), to within 0.01 eV. Here k is in the reciprocal axes of the conventional cell."], "on_the_method": {"known_error": "On compounds with a large volume per atom in our tests, it missed measured formation enthalpies by 0.06 eV per atom and volumes by 1.7% on average. Its competing phases and elements may have used any of our builds. Put on one zero, their energies agreed within 0.13 meV per atom in nine of ten, but about one magnetic run in fifty ended in another state."}}, "run_times": {"relaxation_and_ground_state": ["The learned potential PET-MAD, first guess at the structure, which DFT may not use (9 atoms): 14 s on 4 vCPUs (Intel Xeon).", "r²SCAN+rVV10 single point, 2 runs (9 atoms): 8 s (3×3×3 k-mesh) and 16 s (48 k-points, spin-polarised) on 4 vCPUs (Intel Xeon).", "r²SCAN+rVV10 relaxation (9 atoms, 48 k-points, 7 steps): 22 s on 4 vCPUs (Intel Xeon).", "r²SCAN+rVV10 relaxation (9 atoms, 150 k-points, 2 steps): 4 s on 16 vCPUs (AMD EPYC).", "r²SCAN+rVV10 single point with band energies, 2 runs (9 atoms, 48 k-points): 16 s (bands at 38 k-points) and 17 s (bands at 21 k-points) on 4 vCPUs (Intel Xeon).", "r²SCAN+rVV10+SOC single point with band energies (9 atoms, 3×3×3 k-mesh, bands at 11 k-points): 7 s on 16 vCPUs (Intel Xeon).", "Together these used 9.1 vCPU-minutes."]}}